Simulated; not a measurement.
{"formula": "InAl2CrS6", "space_group": "C2/c", "property": "relaxed structure and formation energy", "method": {"name": "r²SCAN", "program": "dft", "known_error": "On compounds other than oxides and halides in our tests, it missed measured formation enthalpies by 0.06 eV per atom and volumes by 1.6% on average. Its competing phases and elements may have used any of our builds. Put on one zero, their energies agreed within 0.13 meV per atom in nine of ten, but about one magnetic run in fifty ended in another state."}, "notes": ["A learned potential took the relaxation's first steps, and DFT finished it. No distortion of lower symmetry was looked for, except any that an order of spins or orbitals brings, so the crystal may be unstable against one.", "The hull is built from a list of measured and predicted phases of these elements, in the same method. Most of those were relaxed by a learned potential and then loosely by DFT, which in a few left the potential's cell as it was.", "In our tests the cohesive energies of 22 transition metals missed by 0.4 eV per atom on average, and a compound carries its elements' errors in proportion.", "A label such as S1 counts that element's sites, in the structure's order.", "Our list of phases has no other structure of this formula, so none was compared.", "r²SCAN can choose the wrong magnetic order, or give one to a crystal that really has none."], "caution": "Some of these results are doubtful; see the notes after them.", "structure": {"cell": {"a": 11.897, "b": 10.916, "c": 6.349, "beta": 101.59}, "sites": [["In", "4e", 0, 0.2294, 0.25], ["Al", "8f", 0.1922, 0.0933, 0.8007], ["Cr", "4e", 0, 0.5888, 0.25], ["S", "8f", 0.1096, 0.4198, 0.1169], ["S", "8f", 0.1253, 0.2649, 0.6251], ["S", "8f", 0.1334, 0.0753, 0.1112]], "relaxed_in": "r²SCAN", "before_relaxation": {"source": "a calculated one from the Alexandria database", "space_group": "C2/c", "cell": {"a": 11.954, "b": 10.969, "c": 6.38, "beta": 101.79}, "sites": [["In", "4e", 0, 0.2288, 0.25], ["Al", "8f", 0.193, 0.0938, 0.8005], ["Cr", "4e", 0, 0.5889, 0.25], ["S", "8f", 0.1084, 0.4206, 0.1159], ["S", "8f", 0.1259, 0.2666, 0.6263], ["S", "8f", 0.1338, 0.0745, 0.11]]}}, "values": {"formation_energy_eV_per_atom": -1.046, "energy_above_hull_meV_per_atom": 45, "cohesive_energy_eV_per_atom": 4.13, "band_gap_eV": 1.39, "gap_is_direct": false, "least_direct_gap_eV": 1.49, "density_g_per_cm3": 3.4, "volume_Å3_per_atom": 20.19, "magnetic_order": "ferromagnetic", "kind_of_order_is_decided_in_this_method": false, "net_moment_μB_per_formula_unit": 3.0, "dimensions_of_bonding": 3, "is_polar": false, "nearest_neighbours_Å": {"Al–S": 2.23, "Cr–S": 2.42, "In–S": 2.57}, "neighbours": {"In": "6 S (2 at 2.57, 2 at 2.59 and 2 at 2.68 Å) [InS₆ octahedron, angles 78 to 99°]", "Al": "4 S (2 at 2.23, 1 at 2.24 and 1 at 2.31 Å) [AlS₄ tetrahedron, angles 105 to 114°]", "Cr": "6 S (2 at 2.42, 2 at 2.43 and 2 at 2.50 Å) [CrS₆ octahedron, angles 82 to 98°]", "S1": "1 Al at 2.31 Å, 2 Cr at 2.43 and 2.50 Å and 1 In at 2.68 Å", "S2": "1 Al at 2.24 Å, 1 Cr at 2.42 Å and 1 In at 2.57 Å", "S3": "2 Al at 2.23 Å (115° apart) and 1 In at 2.59 Å"}, "shortest_distances_of_other_pairs_Å": {"Cr–Cr": 3.72, "In–Cr": 3.74, "Al–Al": 3.77}, "lowest_mixture_of_other_formulas": [{"formula": "AlCrS3", "space_group": "Pnma", "share_of_atoms": 0.5, "formation_energy_eV_per_atom": -1.166, "structure_is_by_analogy": true}, {"formula": "InAlS3", "space_group": "P6_1", "share_of_atoms": 0.5, "formation_energy_eV_per_atom": -1.016, "structure_is_from": "the Materials Project"}], "energy_above_that_mixture_meV_per_atom": 45}, "notes_on_the_results": {"notes": ["Another state ties with parallel spins, which are shown by convention.", "Through its 6 S, In shares edges with 3 Cr, and corners with 8 Al. Through its 4 S, Al shares corners with 4 In, 2 Al (Al–S–Al 115°) and 3 Cr. Through its 6 S, Cr shares edges with 3 In and 2 Cr, and corners with 6 Al.", "The formation energy is relative to tetragonal In, fcc Al, antiferromagnetic bcc Cr and orthorhombic S₈.", "The magnetic order is undecided, since the lowest states are too close to rank with confidence.", "The gap depends on the order: in r²SCAN and on the same k-points, another state, with opposed spins and no net moment, has a gap that is 0.07 eV wider.", "The band gap is indirect, from the zone-boundary point k = (1, 0, 0) to a point near k = (0, 0, 0.33). Both edges of the gap belong to the majority spin. The least direct gap within one spin lies at a point near k = (0.08, 0, −0.3). Here k is in the reciprocal axes of the conventional cell.", "Without a U, the gap in r²SCAN of a compound with moments on an open d shell can be several times too narrow."]}, "run_times": {"relaxation_and_ground_state": ["The learned potential PET-OMat, first guess at the structure, which DFT may not use (20 atoms): 11 s on 4 vCPUs (Intel Xeon).", "r²SCAN single point, 4 runs (20 atoms, 30 k-points): from 13 s (light settings) to 29 s (spin-polarised, light settings) on 4 vCPUs (AMD EPYC), summing to 85 s.", "r²SCAN single point, 15 runs (spin-polarised): from 7 s (20 atoms, 32 k-points, light settings) to 54 s (40 atoms, 48 k-points) on 16 vCPUs (AMD EPYC), summing to 3.8 min.", "r²SCAN relaxation (20 atoms, 30 k-points, spin-polarised, 5 steps): 12 s on 16 vCPUs (AMD EPYC).", "r²SCAN single point with band energies, 3 runs (20 atoms, 96 k-points, spin-polarised): from 18 s (bands at 17 k-points) to 24 s (bands at 41 k-points) on 16 vCPUs (AMD EPYC), summing to 62 s.", "Together these used 87 vCPU-minutes."]}}